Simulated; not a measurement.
{"formula": "Ca4P2Te", "space_group": "I-42d", "property": "large polarons", "method": {"name": "r²SCAN+rVV10, by Fröhlich's model and Feynman's solution of it, from the band masses, the Born charges and the vibrations at Γ, with the response to a field in r²SCAN", "program": "dft", "known_error": "In our tests on six simple semiconductors and halides, the electrons' coupling lay within 20% of the value that follows from measurements in five (listed by Devreese, arXiv:cond-mat/0004497) and was half of it in CuCl (whose measured phonon we took from memory), and holes, edges of d or f bands and compounds of Pb, Bi or Po weren't tested."}, "notes": ["Spin–orbit coupling is left out. Where an edge is made of the levels of Te, other than s levels, it can change that carrier's mass severalfold, and the other values change with the mass.", "Masses are in electron masses, at the polar phonons' energy from each band edge, and α is the Fröhlich coupling. The model leaves out short-range forces, which can trap a carrier whatever its α.", "Here k is in the reciprocal vectors of the cell that is given.", "The remaining notes are on the crystal's structure and ground state.", "The gap in r²SCAN+rVV10 is typically 20 to 30% too narrow, by our tests."], "values": {"electron_frohlich_coupling": null, "electron_polaron_binding_meV": null, "electron_polaron_mass_m_e": null, "hole_frohlich_coupling": 1.06, "hole_polaron_binding_meV": 35, "hole_polaron_mass_m_e": 0.62, "mean_longitudinal_polar_phonon_meV": 33}, "structure": {"cell": {"a": 8.96, "c": 8.887}, "sites": [["Ca", "16e", 0.0725, 0.1725, 0.3199], ["P", "8d", 0.3721, 0.25, 0.125], ["Te", "4a", 0, 0, 0]], "relaxed_in": "r²SCAN+rVV10", "starting_structure": "a guess, made by putting other elements into another crystal's structure, and relaxing or resizing it with learned potentials"}, "ground_state": {"method": "r²SCAN+rVV10", "program": "dft", "energy_above_hull_meV_per_atom": 0, "magnetic_order": "none"}, "notes_on_the_results": {"notes": ["ε∞ is 7.62 and ε₀ is 18.1, and 1/ε∞ − 1/ε₀, as a mean over directions, is 0.0757. The longitudinal polar modes that screen most lie between 19 and 41 meV.", "Electrons, at a point near k = (0.74, 0.26, 0.13): the conductivity mass is 1.2, and α uses ⟨√m⟩² = 1.3. Summed over the polar modes, α is 1.75, and with a mean phonon of 33 meV the length √(ħ/2mω) is 9.6 Å. The polaron is bound by 58.5 meV, and its mass is 1.7. None of these numbers for the electrons counts as a value, since in r²SCAN+rVV10 another valley at Γ, or a flat stretch of the band, lies within 0.05 eV of their edge, and the model leaves that out.", "Holes, at Γ: the conductivity mass is 0.52, and α uses ⟨√m⟩² = 0.46, over 3 bands. Summed over the polar modes, α is 1.06, and with a mean phonon of 33 meV the length √(ħ/2mω) is 15.9 Å. The polaron is bound by 35.2 meV, and its mass is 0.62. By direction and band, the masses run from about 0.18 to 0.74 or more, so one mass stands for them only roughly."]}, "run_times": {"this_property": ["r²SCAN+rVV10 finite-difference Γ-point phonons with their ground state (14 atoms, 45 k-points): 60 s on 16 vCPUs (AMD EPYC).", "r²SCAN DFPT permittivity and Born charges with their ground state (14 atoms, 45 k-points, further k-points of its own for the field's response): 17 s on 16 vCPUs (AMD EPYC).", "r²SCAN+rVV10 single point with band energies, 2 runs (14 atoms, 3×3×3 k-mesh): 13 s (bands at 49 k-points) and 24 s (bands at 204 k-points) on 16 vCPUs (AMD EPYC).", "r²SCAN+rVV10 single point with band energies, 3 runs (14 atoms, 3×3×3 k-mesh): from 10 s (bands at 1 k-point) to 12 s (bands at 3 k-points) on 4 vCPUs (AMD EPYC), summing to 32 s.", "Together these used 33 vCPU-minutes."]}}